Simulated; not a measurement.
{"formula": "YScAl6", "space_group": "P-6m2", "property": "electric field gradients and quadrupole couplings", "method": {"name": "r²SCAN", "program": "dft", "known_error": "In our tests on 74 crystals, 83 quadrupole couplings of various elements lay typically 10% from the measured ones, and within 25% four times in five, though small ones can be far off."}, "notes": ["The gradients are for atoms at rest. Vzz is the tensor's principal value of largest size. A coupling is the size of eQVzz/h, for the isotope's tabulated quadrupole moment Q (Stone, IAEA, INDC(NDS)-0833, 2021). A site's number counts its element's sites in the structure's order."], "caution": "Some of these results are doubtful; see the notes after them.", "values": {"sites": {"Y": {"Vzz_1e21_V_per_m2": 3.05, "asymmetry": 0.0}, "Sc": {"Vzz_1e21_V_per_m2": 0.97, "asymmetry": 0.0, "isotope": "45Sc", "quadrupole_coupling_size_MHz": 5.16, "highest_NQR_line_MHz": 1.11}, "Al1": {"Vzz_1e21_V_per_m2": 0.63, "asymmetry": 0.98, "isotope": "27Al", "quadrupole_coupling_size_MHz": 2.22, "highest_NQR_line_MHz": 0.59}, "Al2": {"Vzz_1e21_V_per_m2": 0.33, "asymmetry": 0.54, "Vzz_axis": "along c", "isotope": "27Al", "quadrupole_coupling_size_MHz": 1.17, "highest_NQR_line_MHz": 0.333}}}, "structure": {"cell": {"a": 6.087, "c": 4.594}, "sites": [["Y", "1a", 0, 0, 0], ["Sc", "1d", "1/3", "2/3", 0.5], ["Al", "3j", 0.5132, 0.4868, 0], ["Al", "3k", 0.8146, 0.1854, 0.5]], "relaxed_in": "r²SCAN", "starting_structure": "a calculated one from the Open Quantum Materials Database"}, "ground_state": {"method": "r²SCAN", "program": "dft", "energy_above_hull_meV_per_atom": 47, "magnetic_order": "none"}, "notes_on_the_results": {"notes": ["By Löwdin's projections, Al1's p orbital along the axis of Vzz holds 0.73 electrons, and the two across it 0.74 each on average; Al2's p orbital along the axis of Vzz holds 0.70 electrons, and the two across it 0.75 each on average. These counts move charge from anions to cations, so they compare only between sites with like neighbours, and to about 0.03 electron. In our tests an imbalance of under 0.2 electron followed the gradient poorly.", "At Y and Sc, a coarser mesh of k-points may change the gradient by up to a quarter, or by 0.04 × 10²¹ V/m² where it is small.", "Where the asymmetry is near 1, Vzz's sign and axis say little."]}, "run_times": {"this_property": ["r²SCAN single point with electric field gradients (8 atoms, 3,528 k-points): 8 s on 16 vCPUs (AMD EPYC).", "r²SCAN single point with electric field gradients (8 atoms, 1,694 k-points): 15 s on 4 vCPUs (AMD EPYC).", "r²SCAN single point (8 atoms, 704 k-points): 10 s on 4 vCPUs (AMD EPYC).", "Together these used 3.8 vCPU-minutes."]}}